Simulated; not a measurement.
{"fragment": "Ni(cyclo[CCHCHCHCH])(CH2CHCH2)", "formula": "NiC8H9", "face": "NiSi₂(111)", "about": "Part of a network of reactions for the thermal atomic layer deposition of NiSi2 on itself. The slab was cut from the crystal at rev-vdW-DF2's lattice (a = 5.437 Å), and is 10.9 Å thick, with its lowest 50% of atoms held and Si outermost. In rev-vdW-DF2 it had the lowest surface energy of 18 endings of 9 low-index faces that aren't polar, each in its smallest cell, at chemical potentials midway between those of the film's equilibria with its two neighbouring solids. In rev-vdW-DF2's tests of this slab with Cl, CO and an adatom, a finer k-mesh than the energies' moved an energy of adsorption by up to 0.02 eV (2.5%), a wider cell (where the site was the same) by 0.009 eV (1.1%), and more held layers by 0.01 eV (1.2%), where the percentages are of those energies' mean size.", "method": "Plane-wave PAW DFT. rev-vdW-DF2 made the structures and vibrations, from starts that learned potentials proposed, and r²SCAN+rVV10, optB88-vdW and RPBE are single points on those structures. optB88-vdW is close kin to rev-vdW-DF2, so their agreement shows little, and RPBE has no dispersion, so it binds large fragments too weakly. A star marks what is adsorbed. Each fragment is alone in its cell on a clean face, where a film that grows is crowded and rough. Energies are electronic, with no zero-point energy unless they say so. The slab is Ni36Si72, with its lowest 54 atoms held, in a cell of 1.15 nm² by 30 Å, with a dipole correction. Its k-mesh is 2×2 shifted for structures and 3×3 shifted for energies, which are extrapolated from a Gaussian smearing of 0.2 eV. Each energy had a search for lower electronic states. rev-vdW-DF2's also tested for a magnet, and the other methods have spin only where it found one. Free molecules and solids were relaxed in rev-vdW-DF2 too, in cells and meshes of their own, and each method has one cutoff for them and the slab. Atoms count as bonded within 1.22 times the sum of their covalent radii plus 0.1 Å, and hollows of different stacking aren't told apart. Wavenumbers are with the slab held still, so by the reduced mass the stretch of a bond to one of its atoms is too low, by up to about half where that atom is much the lighter.", "search": "The learned potential PET-MAD relaxed 112 starts, which were made by docking it at random sites. It then tried 96 changes to the lowest. Another learned potential relaxed 144 more starts. DFT relaxed 6 of the proposed structures. Its state came from none of those searches' starts, but from a second search or a saddle's descent.", "known_errors": ["Against 9 binding energies of H, O and small molecules on Ru, Rh and Ir, derived from measurements, the mean absolute error was 0.33 eV (29% of the mean size) in rev-vdW-DF2, 0.49 (43%) in r²SCAN+rVV10, 0.33 (29%) in optB88-vdW and 0.29 (25%) in RPBE. In rev-vdW-DF2, all of them were too strong. RPBE's error is mostly that of NH₃ and two alkanes, which it binds too weakly or not at all. In rev-vdW-DF2, 7 differences between them of over 0.2 eV (0.61 on average) were 25% off, and 100% had the right sign. So rev-vdW-DF2 missed our pass mark (0.2 eV and 25%, with differences under 50% off and 85% right in sign). Trends between faces are barely tested. No measured case had a halogen, a precursor or a large ligand, or was on Mo or a compound.", "In all 26 whole reactions that were checked against tabulated enthalpies (of metal halides, carbonyls and RuO₄), all four methods put the way from the gaseous precursor to the film too far uphill, by a mean 1.6 to 1.9 eV a molecule (47% to 57% of the mean size). Their spread doesn't show this error, and how it's shared among the steps is unknown.", "A random 75 early fragments were searched again, about three times as hard and from another seed. In rev-vdW-DF2 that found a state over 0.1 eV lower (3% of a mean formation energy) in 6 of them, by at most 0.8 eV. The larger ones among them had had about 50 to 65 starts on PET-MAD, where later ones have 112."], "first_starts_that_became_something_else_on_PET-MAD": {"Ni(cyclo[CCHCHCHCH])* + CH2CHCH2*": 6, "Ni(cyclo[C(CH2CHCH2)CHCHCHCH])*": 5, "Ni(CH2CHCH2)* + cyclo[CCHCHCHCH]*": 2, "Ni(CH2CHCH)(Cp)*": 1, "others": 1}, "formation_energy_eV": {"reaction": "Ni(solid) + 8 CH4(g) → Ni(cyclo[CCHCHCHCH])(CH2CHCH2)* + 11.5 H2(g)", "rev-vdW-DF2": 7.74, "r²SCAN+rVV10": 8.49, "optB88-vdW": 7.65, "RPBE": 10.13, "range": "2.48 eV, 29% of their mean size (0.84 eV without RPBE)", "signs": "agree"}, "in_rev-vdW-DF2": {"bonded": "Ni to 1 Ni and 1 Si; C to 1 Si (×3)", "bonds_to_the_slab_Å": {"Ni1–Si(s)": [2.25], "Ni1–Ni(s)": [2.57], "C2–Si(s)": [1.93], "C7–Si(s)": [1.93], "C10–Si(s)": [1.87]}, "own_bonds_Å": {"Ni1–C5": 2.04, "C2–C5": 1.53, "C5–C7": 1.53, "Ni1–C10": 2.15, "Ni1–C11": 2.2, "C10–C11": 1.44, "Ni1–C13": 2.19, "C11–C13": 1.41, "Ni1–C15": 2.16, "C13–C15": 1.43, "Ni1–C17": 2.14, "C10–C17": 1.44, "C15–C17": 1.42}, "bader_charge_e": -1.98, "bader_charges_e": {"Ni1": 0.29, "C2": -0.62, "C5": -0.12, "C7": -0.62, "C10": -0.75, "C11": -0.1, "C13": -0.09, "C15": -0.1, "C17": -0.11}, "work_function_eV": {"clean": 4.74, "with_it": 4.09}, "d_band_centre_of_the_bonded_atoms_when_clean_eV": -2.67, "largest_move_of_a_slab_atom_Å": 0.2, "poses_and_their_eV_above_it_on_the_structures_mesh": [["Ni to 1 Ni and 1 Si; C to 1 Si (×3)", 0.0], ["Ni to 1 Ni and 2 Si; C to 1 Si (×2)", 0.26], ["Ni to 1 Ni and 1 Si; C to 1 Si (×2)", 0.35], ["Ni to 1 Si; C to 1 Si (×2)", 0.37], ["Ni to 1 Ni and 2 Si; C to 1 Si (×2)", 0.39], ["Ni to 3 Ni and 4 Si; C to 1 Si (×2)", 0.42]], "structure_Å": "Ni1 0.00 0.00 1.75; C2 2.38 -1.37 1.85; H3 1.87 -2.09 2.51; H4 3.47 -1.56 1.92; C5 1.99 0.06 2.20; H6 1.84 0.16 3.29; C7 3.03 1.13 1.86; H8 2.74 2.09 2.32; H9 3.99 0.82 2.34; C10 -1.77 -1.23 1.78; C11 -0.77 -1.87 2.60; H12 -0.35 -2.86 2.41; C13 -0.43 -0.99 3.65; H14 0.32 -1.18 4.42; C15 -1.21 0.20 3.53; H16 -1.20 1.05 4.21; C17 -2.04 0.05 2.39; H18 -2.76 0.78 2.03; Ni(s) -0.11 -0.64 -0.74; Si(s) -0.12 1.59 0.15; Si(s) 1.83 -1.72 0.04; Si(s) 3.53 1.54 0.04; Si(s) -2.15 -1.71 0.02"}, "run_times": ["a search for a fragment's poses with the learned potential PET-MAD (126 atoms): 1,763 s on 16 vCPUs (AMD EPYC).", "relaxations with a learned potential, and not DFT (126 atoms): 35 s on one shared H100.", "rev-vdW-DF2 relaxation of a slab, 7 runs (108 to 126 atoms): 33 to 561 s each on 16 vCPUs (AMD EPYC).", "rev-vdW-DF2 single point on a slab, with a search for lower electronic states, 3 runs (108 to 126 atoms): 26 to 382 s each on 16 vCPUs (AMD EPYC).", "r²SCAN+rVV10 single point on a slab, with a search for lower electronic states, 2 runs (108 to 126 atoms): 154 to 273 s each on 16 vCPUs (AMD EPYC).", "optB88-vdW single point on a slab, with a search for lower electronic states, 2 runs (108 to 126 atoms): 47 to 97 s each on 16 vCPUs (AMD EPYC, Intel Xeon).", "RPBE single point on a slab, with a search for lower electronic states, 2 runs (108 to 126 atoms): 34 to 66 s each on 16 vCPUs (AMD EPYC).", "rev-vdW-DF2 force constants of an adsorbate by finite differences in the DFT code, 3 runs (126 atoms): 599 to 806 s each on 16 vCPUs (AMD EPYC)."]}